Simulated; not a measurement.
{"formula": "Mg4FeO5", "space_group": "P-1", "property": "refractive index and optical absorption", "method": {"name": "r²SCAN+U by independent particles, moved to HSE06's gap, without excitons, local fields, phonons or spin–orbit coupling", "program": "dft", "known_error": "We have no test on magnets, and in our tests on 54 other crystals with direct gaps over 1.2 eV, it missed the refractive index measured below the gap by 3% on average."}, "notes": ["In a magnet one shift for all transitions is crude, and those within an ion's own shell, which colour many such crystals, are missing.", "The onsets share the error of HSE06's gap. In our tests on 44 magnetic insulators of 3d metals, HSE06 missed the measured gap, mostly an edge of absorption, by 0.7 eV on average, and was usually too wide.", "The remaining notes are on the crystal's structure and ground state.", "The crystal's structure is within 0.1 Å of space group Immm.", "In our tests on oxides, the gap in r²SCAN with a U missed measured ones by 0.5 eV on average, and was about as often too wide as too narrow.", "r²SCAN+U can choose the wrong magnetic order, or give one to a crystal that really has none.", "With a U, an order of the d orbitals can distort a crystal far more than it really does."], "caution": "The crystal's structure or ground state is in some doubt; see the notes after the results.", "structure": {"cell": {"a": 2.99, "b": 4.23, "c": 7.914, "alpha": 105.17, "beta": 100.26, "gamma": 90.26}, "sites": [["Mg", "2i", 0.2042, 0.2018, 0.4023], ["Mg", "2i", 0.3981, 0.3965, 0.7982], ["Fe", "1a", 0, 0, 0], ["O", "1c", 0, 0.5, 0], ["O", "2i", 0.2015, 0.7006, 0.3992], ["O", "2i", 0.3845, 0.8921, 0.7909]], "relaxed_in": "r²SCAN+U (U = 2.5 eV on Fe)", "starting_structure": "a calculated one from the Materials Project"}, "values": {"refractive_index_at_long_wavelengths": 1.8, "electronic_permittivity": 3.23, "refractive_index_at_589_nm": 1.82, "refractive_index_at_589_nm_by_polarisation": {"nearly perpendicular to the ab plane": 1.81, "at 42° from a": 1.82, "at 43° from b": 1.84}, "birefringence_at_long_wavelengths": 0.026, "birefringence_at_589_nm": 0.032, "abbe_number": 40, "onset_of_direct_absorption_at_1_per_μm_eV": 3.87, "onset_above_band_gap_eV": 0.44, "onset_of_direct_absorption_at_10_per_μm_eV": 3.92, "direct_absorption_at_589_nm_per_μm": 0, "efficiency_of_an_ideal_solar_cell_0.5_μm_thick_by_direct_absorption_percent": 0.2}, "ground_state": {"method": "r²SCAN+U", "program": "dft", "energy_above_hull_meV_per_atom": 11, "magnetic_order": "antiferromagnetic"}, "notes_on_the_results": {"notes": ["Every transition is moved up by 0.59 eV, which makes the least direct gap 3.58 eV, as in HSE06. The band gap in HSE06 is 3.43 eV, and without phonons nothing is absorbed between the two.", "The transition across r²SCAN+U's least direct gap is forbidden or nearly so: its Kane energy 2|p|²/m is under 0.01 eV. No transition at that point up to 3.0 eV higher has a mean Kane energy of 1 eV.", "Some polarisation reaches 1 per μm at 3.86 eV, and each has done so by 5.43 eV. But they don't all reach it at once until 5.70 eV.", "Up to 11 eV, the mean ε₂, smoothed by 0.1 eV, has peaks of 0.54 at 4.0 eV, 2.2 at 7.2 eV and 2.3 at 8.4 eV.", "The remaining notes are on the crystal's structure and ground state.", "The crystal's relaxation began in space group Immm with 10 atoms in the primitive cell, and didn't keep that symmetry.", "The lowest calculated mixture of competing phases rests on the fitted energy of Fe, with which that metal's compounds are usually off by 0.1 eV for each of its atoms, and seldom by over 0.3. Alloys and other metal-rich compounds of Fe are left out in r²SCAN+U, and one of them might lower the mixture."]}, "run_times": {"this_property": ["HSE06 single point with band energies, 2 runs (20 atoms, 48 k-points, bands at 5 k-points, spin-polarised): 62 to 69 s each on 16 vCPUs (AMD EPYC).", "PBEsol+U single point, 2 runs (20 atoms, 20 k-points, spin-polarised): 9 to 11 s each on 4 vCPUs (AMD EPYC).", "PBEsol+U search for the lowest filling of the orbitals (20 atoms, 20 k-points, spin-polarised, light settings): 11 s on 4 vCPUs (AMD EPYC).", "r²SCAN+U single point with independent-particle optics (20 atoms, 260 k-points, 144 bands, k·p interpolation between the k-points, spin-polarised): 85 s on 16 vCPUs (AMD EPYC).", "r²SCAN+U single point with independent-particle optics (20 atoms, 260 k-points, 1 k-point for the optics, 39 empty bands, spin-polarised): 59 s on 16 vCPUs (AMD EPYC).", "Together these used 75 vCPU-minutes."]}}